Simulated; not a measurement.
{"formula": "Sr3Co2Ni4P6", "space_group": "Immm", "property": "relaxed structure and formation energy", "method": {"name": "r²SCAN", "program": "dft", "known_error": "On magnetic metals in our tests, it missed measured formation enthalpies by 0.08 eV per atom and volumes by 2% on average. Its competing phases and elements may have used any of our builds. Put on one zero, their energies agreed within 0.13 meV per atom in nine of ten, but about one magnetic run in fifty ended in another state."}, "notes": ["A learned potential took the relaxation's first steps, and DFT finished it. No distortion of lower symmetry was looked for, except any that an order of spins or orbitals brings, so the crystal may be unstable against one.", "The hull is built from a list of measured and predicted phases of these elements, in the same method. Most of those were relaxed by a learned potential and then loosely by DFT, which in a few left the potential's cell as it was.", "In our tests the cohesive energies of 22 transition metals missed by 0.4 eV per atom on average, and a compound carries its elements' errors in proportion.", "The states at the Fermi level are averaged over about 0.1 eV.", "A label such as Sr1 counts that element's sites, in the structure's order.", "Our list of phases has no other structure of this formula, so none was compared.", "r²SCAN puts the magnetic metals Cr, Fe and Co too low in energy beside many of their compounds, so one that has been made can seem unstable, most of all where that element is among its competing phases. In our tests, the formation energies of CoSb, Co₂P, Zr₂Co, HfCo₂, FeGe, FeSi and Cr₃Si lay about 0.1 to 0.2 eV per atom above measured ones, but those of Pt's alloys with Cr or Fe (CrPt₃, FePt, FePt₃ and Fe₃Pt) lay about as far below.", "r²SCAN can give a metal moments that are too large, or that the real one lacks, and can choose the wrong order."], "values": {"formation_energy_eV_per_atom": -0.852, "energy_above_hull_meV_per_atom": 10, "cohesive_energy_eV_per_atom": 4.44, "band_gap_eV": 0.0, "states_at_fermi_level_per_eV_per_atom": 0.6, "unenhanced_sommerfeld_coefficient_mJ_per_K2_per_mol_of_atoms": 1.41, "density_g_per_cm3": 5.3, "volume_Å3_per_atom": 16.73, "magnetic_order": "antiferromagnetic", "kind_of_order_is_decided_in_this_method": true, "net_moment_μB_per_formula_unit": 0.0, "dimensions_of_bonding": 3, "is_polar": false, "nearest_neighbours_Å": {"Co–P": 2.21, "Ni–P": 2.23, "Sr–P": 3.19}, "neighbours": {"Sr1": "8 P at 3.19 Å [SrP₈ cube]", "Sr2": "8 P (4 at 3.21 and 4 at 3.22 Å) [SrP₈ cube]", "Co": "4 P (2 at 2.21 and 2 at 2.23 Å) and 4 Ni at 2.71 Å [CoP₄ tetrahedron, angles 105 to 119°]", "Ni": "4 P (3 at 2.23 and 1 at 2.25 Å), 2 Co at 2.71 Å and 2 Ni at 2.72 Å [NiP₄ tetrahedron, angles 105 to 119°]", "P1": "2 Ni at 2.23 Å, 2 Co at 2.23 Å and 4 Sr at 3.21 Å", "P2": "1 Co at 2.21 Å, 3 Ni (2 at 2.23 and 1 at 2.25 Å) and 4 Sr (2 at 3.19 and 2 at 3.22 Å)"}, "shortest_distances_of_other_pairs_Å": {"Sr–Ni": 3.42, "Sr–Co": 3.42, "Sr–Sr": 3.82, "Co–Co": 3.84}, "lowest_mixture_of_other_formulas": [{"formula": "SrNi5P3", "space_group": "Cmcm", "share_of_atoms": 0.48, "formation_energy_eV_per_atom": -0.764, "structure_is_from": "the Materials Project"}, {"formula": "SrCo2P2", "space_group": "I4/mmm", "share_of_atoms": 0.333, "formation_energy_eV_per_atom": -0.845, "structure_is_from": "the Materials Project"}, {"formula": "Sr3P4", "space_group": "Fdd2", "share_of_atoms": 0.187, "formation_energy_eV_per_atom": -1.147, "structure_is_from": "the Materials Project"}], "energy_above_that_mixture_meV_per_atom": 10}, "structure": {"cell": {"a": 3.836, "b": 11.365, "c": 11.509}, "sites": [["Sr", "2a", 0, 0, 0], ["Sr", "4i", 0, 0, 0.3321], ["Co", "4h", 0, 0.2486, 0.5], ["Ni", "8l", 0, 0.2507, 0.1661], ["P", "4g", 0, 0.3509, 0], ["P", "8l", 0, 0.3491, 0.3358]], "relaxed_in": "r²SCAN", "before_relaxation": {"source": "a calculated one, made by putting other elements into a structure from the Materials Project or the Crystallography Open Database and relaxing it with the learned potential PET-OMat", "space_group": "Immm", "cell": {"a": 3.918, "b": 10.679, "c": 11.788}, "sites": [["Sr", "2a", 0, 0, 0], ["Sr", "4i", 0, 0, 0.3115], ["Co", "4h", 0, 0.2229, 0.5], ["Ni", "8l", 0, 0.2634, 0.153], ["P", "4g", 0, 0.3852, 0], ["P", "8l", 0, 0.3348, 0.3391]]}}, "notes_on_the_results": {"notes": ["Through its 8 P, Sr1 shares faces with 4 Sr, edges with 4 Sr, 4 Co and 4 Ni, and corners with 16 Ni. Through its 8 P, Sr2 shares faces with 4 Sr, edges with 4 Sr, 2 Co and 6 Ni, and corners with 8 Co and 8 Ni. Through its 4 P, Co shares edges with 4 Sr and 4 Ni, and corners with 8 Sr, 2 Co (Co–P–Co 119°) and 2 Ni. Through its 4 P, Ni shares edges with 4 Sr, 2 Co and 2 Ni, and corners with 8 Sr, 1 Co and 3 Ni (Ni–P–Ni 118 to 119°).", "The formation energy is relative to fcc Sr (ferromagnetic in r²SCAN, unlike the real metal; the moments lower that metal by about 8 meV per Sr atom), ferromagnetic fcc Co (lower in r²SCAN than its usual form), ferromagnetic fcc Ni and black P (measured enthalpies usually start from red P or else from white P, which lies higher)."]}, "run_times": {"relaxation_and_ground_state": ["The learned potential PET-OMat, first guess at the structure, which DFT may not use (15 atoms): 11 s on 4 vCPUs (AMD EPYC).", "r²SCAN single point, 2 runs (15 atoms): 26 s (40 k-points, spin-polarised) and 26 s (180 k-points, light settings) on 4 vCPUs.", "r²SCAN single point, 15 runs (spin-polarised): from 9 s (15 atoms, 180 k-points, light settings) to 96 s (30 atoms, 270 k-points) on 16 vCPUs, summing to 8.7 min.", "r²SCAN relaxation, 4 runs (spin-polarised): from 18 s (15 atoms, 160 k-points, 2 steps) to 1.9 min (30 atoms, 270 k-points, 5 steps) on 16 vCPUs (AMD EPYC), summing to 3.7 min.", "r²SCAN single point with band energies (30 atoms, 270 k-points, bands at 87 k-points, spin-polarised): 2.2 min on 16 vCPUs (AMD EPYC).", "Together these used 4.0 vCPU-hours."]}}